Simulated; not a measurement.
{"material": "amorphous Fe₇₄P₁₆Ti₁₀", "nominal_atomic_percent": {"Fe": 74.0, "P": 16.0, "Ti": 10.0}, "how_its_cells_were_made": "The learned potential PET-OMat-S 1.0 cooled 4 melts of about 100 atoms (starting temperature 1600 to 1800 K) at 18 to 20 K/ps, with its pressure corrected to DFT's, to 45% of their starting temperature, and then to 300 K in a few ps. VASP, in r²SCAN at one k-point, with collinear spin from a ferromagnetic start, then relaxed each glass's atoms and volume at 0 K. So fast a quench leaves more disorder than a real glass has, and the composition may really crystallise or unmix.", "cell": "Number 2 of 4. One cell's values scatter about the glass's.", "atoms_in_the_cell": {"Fe": 74, "P": 16, "Ti": 10}, "structure": {"method": "A learned potential's quench, relaxed in r²SCAN by VASP.", "cubic_cell_side_angstrom": 10.737, "positions_angstrom": {"Fe": [[10.34, 2.7, 1.53], [9.42, 7.78, 9.97], [3.63, 1.72, 1.04], [9.67, 7.65, 7.53], [8.8, 9.93, 3.91], [5.42, 8.75, 6.5], [0.44, 0.29, 2.87], [3.62, 3.83, 7.32], [1.84, 10.47, 7.48], [5.7, 6.94, 8.73], [9.36, 3.53, 6.27], [10.45, 5.37, 0.17], [8.98, 0.22, 1.84], [1.32, 3.57, 6.68], [5.26, 9.31, 9.32], [9.24, 2.1, 3.76], [6.82, 0.44, 9.21], [10.73, 1.52, 7.49], [6.84, 0.09, 6.95], [2.78, 10.06, 9.91], [3.55, 7.3, 5.15], [8.87, 7.78, 1.77], [10.54, 3.63, 9.0], [4.83, 9.88, 0.91], [1.29, 0.95, 0.8], [2.89, 0.31, 3.44], [7.04, 4.22, 6.95], [7.05, 1.15, 3.43], [8.21, 8.99, 6.12], [2.89, 1.76, 5.91], [7.27, 4.29, 4.14], [2.25, 9.43, 1.6], [1.76, 8.72, 3.9], [6.6, 0.83, 0.88], [7.92, 9.63, 0.01], [9.17, 0.71, 5.82], [5.41, 2.15, 7.55], [3.67, 5.87, 9.04], [6.89, 9.19, 2.23], [7.21, 2.2, 5.56], [5.04, 0.73, 5.24], [6.34, 2.75, 9.89], [4.9, 5.48, 3.56], [6.33, 5.1, 10.36], [2.15, 5.62, 0.33], [1.38, 8.1, 6.45], [5.16, 3.48, 5.4], [3.51, 7.81, 10.58], [4.56, 5.78, 0.85], [7.49, 8.66, 8.57], [6.83, 6.18, 2.17], [10.51, 9.79, 0.27], [4.16, 2.57, 3.6], [6.65, 7.38, 4.43], [2.98, 4.54, 4.81], [6.41, 7.72, 0.18], [0.76, 8.81, 8.88], [3.97, 3.68, 10.25], [0.32, 6.62, 2.51], [3.21, 9.76, 5.72], [3.28, 4.15, 2.06], [1.0, 10.73, 5.18], [2.48, 5.95, 6.93], [9.16, 10.33, 8.4], [8.49, 3.68, 10.47], [3.36, 8.21, 7.94], [0.07, 5.66, 6.69], [1.59, 3.26, 0.25], [8.84, 4.61, 1.98], [0.96, 7.72, 0.44], [8.47, 5.81, 5.78], [4.28, 0.02, 7.65], [2.81, 6.78, 2.59], [0.86, 6.48, 8.88]], "P": [[4.98, 7.62, 1.97], [1.98, 4.37, 8.86], [1.45, 6.41, 4.75], [4.67, 0.94, 9.82], [0.63, 0.41, 9.38], [10.64, 8.93, 2.47], [7.2, 7.13, 6.96], [5.0, 0.69, 2.64], [5.42, 4.45, 8.46], [0.94, 4.54, 2.07], [8.08, 2.4, 1.75], [0.24, 2.19, 5.24], [8.65, 6.19, 3.56], [10.39, 9.61, 6.59], [6.7, 9.86, 4.74], [8.21, 6.07, 0.23]], "Ti": [[5.15, 5.91, 6.28], [8.22, 2.24, 7.99], [8.71, 5.51, 8.54], [2.54, 1.89, 8.81], [5.86, 3.54, 1.73], [4.53, 9.11, 3.73], [1.65, 2.5, 3.2], [9.19, 1.3, 10.37], [10.05, 7.79, 4.73], [10.46, 4.58, 4.28]]}}, "density": {"method": "The volume that VASP's r²SCAN gave after the learned potential's quench.", "known_error": "Against 31 measured amorphous metals it was 3% high on average, and its root-mean-square error in a change was 9%.", "g_per_cm3": 6.85}}